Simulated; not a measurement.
{"formula": "YTi2Pt2In3", "space_group": "Amm2", "property": "Bader charges", "method": {"name": "r²SCAN, with Bader's analysis of the density", "program": "our DFT code", "known_error": "In our tests on over 100 crystals, our DFT code's and VASP's mean charges of an element differed by 0.01 e in the median, and by about 0.3 e at most, in perchlorates, where our DFT code's match a calculation with all the electrons."}, "notes": ["A Bader charge is not an oxidation state: in a salt it's usually smaller, and in an alloy it also counts how the atoms share the space.", "Our own script averages the atoms' charges, and gives any maximum of the density on a bond between two like atoms of a non-metal or metalloid to those atoms.", "Electrons between the atoms, as in an electride, count as an atom's unless the density has a maximum there.", "The values leave out spin–orbit coupling."], "structure": {"cell": {"a": 3.304, "b": 13.019, "c": 7.373}, "sites": [["Y", "2a", 0, 0, 0], ["Ti", "4d", 0, 0.2084, 0.3659], ["Pt", "4e", 0.5, 0.1757, 0.084], ["In", "2b", 0.5, 0, 0.359], ["In", "4e", 0.5, 0.1212, 0.6956]], "relaxed_in": "r²SCAN", "starting_structure": "a calculated one from the Open Quantum Materials Database"}, "values": {"mean_charges_e": {"Y": 1.62, "Ti": 1.43, "Pt": -1.8, "In": -0.29}, "mean_basin_volumes_Å3": {"Y": 14.4, "Ti": 11.4, "Pt": 25.1, "In": 23.7}}, "ground_state": {"method": "r²SCAN", "program": "our DFT code", "energy_above_hull_meV_per_atom": 86, "magnetic_order": "none"}, "run_times": {"this_property": ["Our DFT code, r²SCAN single point with Bader charges (8 atoms, 600 k-points): 77 s on 4 vCPUs (Intel Xeon)."]}}